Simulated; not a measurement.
{"formula": "Cs2SrMgF6", "space_group": "P4/mmm", "property": "band gap", "method": {"name": "HSE06, without phonons or spin–orbit coupling, but for the values that name the coupling", "program": "dft"}, "notes": ["HSE06's band edges were sought on its k-mesh, at points where the ground state's bands lie at or near their edges, and where its own levels pointed to a narrower gap. So a place that symmetry doesn't fix is usually taken from those bands, and is only rough.", "Coordinates of k are in the reciprocal axes of the conventional cell."], "values": {"band_gap_eV": 8.6, "gap_type": "indirect", "valence_top_at": "near k = (0.38, 0, 0.5)", "conduction_bottom_at": "Γ", "least_direct_gap_eV": 8.66, "least_direct_gap_at": "Γ", "band_gap_with_spin_orbit_eV": 8.59}, "structure": {"cell": {"a": 4.571, "c": 8.759}, "sites": [["Cs", "2g", 0, 0, 0.2659], ["Sr", "1c", 0.5, 0.5, 0], ["Mg", "1d", 0.5, 0.5, 0.5], ["F", "2e", 0, 0.5, 0.5], ["F", "2f", 0, 0.5, 0], ["F", "2h", 0.5, 0.5, 0.2817]], "relaxed_in": "r²SCAN", "starting_structure": "a calculated one from the Alexandria database"}, "ground_state": {"method": "r²SCAN", "program": "dft", "energy_above_hull_meV_per_atom": 76, "band_gap_eV": 7.4, "magnetic_order": "none"}, "notes_on_the_results": {"notes": ["The gap with spin–orbit coupling is HSE06's, less the 0.01 eV that the coupling takes from the gap in r²SCAN on this structure."], "on_the_method": {"known_error": "In our tests on 19 halides to which it gave over 6 eV, HSE06 was 2 eV narrower than the measured gap on average."}}, "run_times": {"this_property": ["HSE06 single point with band energies (10 atoms, 32 k-points, bands at 2 k-points): 8 s on 16 vCPUs (Intel Xeon).", "r²SCAN+SOC single point with band energies (10 atoms, 75 k-points, with a search for the band edges over many further k-points): 8 s on 16 vCPUs (Intel Xeon).", "Together these used 4.3 vCPU-minutes.", "Of these, the runs added for a study of the band edges with spin–orbit coupling (methods run: r²SCAN+SOC) used 2.1 vCPU-minutes.", "A calculation may also rest on runs that weren't added for it."]}}